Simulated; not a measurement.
{"material": "amorphous Al₇₇Hf₁₇Sr₆ oxynitride with 7% N", "nominal_atomic_percent": {"Al": 30.77, "Hf": 6.79, "N": 4.2, "O": 55.84, "Sr": 2.4}, "how_its_cells_were_made": "The learned potential PET-MAD-S 1.6 cooled 6 melts of about 99 atoms (starting temperature 3200 to 3700 K) at 71 to 82 K/ps, with its pressure corrected to DFT's, to 45% of their starting temperature, and then to 300 K in a few ps. VASP, in r²SCAN+rVV10 without spin, then relaxed each glass's atoms and volume at 0 K. Springs kept the hot anions from pairing. So fast a quench leaves more disorder than a real glass has, and the composition may really crystallise or unmix.", "cell": "Number 2 of 6. One cell's values scatter about the glass's.", "atoms_in_the_cell": {"Al": 30, "Hf": 6, "N": 4, "O": 54, "Sr": 3}, "structure": {"method": "A learned potential's quench, last relaxed in r²SCAN+rVV10 by our DFT code.", "cubic_cell_side_angstrom": 10.644, "positions_angstrom": {"Al": [[4.4, 10.31, 6.22], [8.18, 9.64, 1.28], [5.65, 3.25, 8.73], [1.63, 10.26, 5.42], [8.54, 2.67, 8.21], [5.8, 2.85, 3.57], [1.8, 5.74, 9.06], [7.42, 3.96, 0.43], [1.98, 3.13, 9.79], [1.59, 2.68, 1.77], [9.31, 4.9, 5.66], [10.34, 0.58, 3.24], [1.63, 1.65, 7.13], [4.26, 4.9, 0.4], [1.79, 10.01, 2.27], [5.57, 7.54, 5.61], [1.87, 5.33, 2.99], [1.78, 5.07, 6.07], [8.79, 8.85, 9.4], [2.78, 7.93, 7.12], [8.15, 7.76, 6.94], [3.71, 2.64, 5.99], [4.72, 1.98, 0.7], [9.64, 10.45, 7.24], [1.22, 8.75, 9.57], [10.15, 4.29, 10.37], [9.71, 3.61, 2.93], [7.03, 10.15, 6.08], [6.57, 5.51, 6.87], [8.51, 2.08, 5.22]], "Hf": [[0.11, 7.85, 4.65], [0.02, 7.35, 1.33], [6.47, 0.01, 9.17], [5.32, 10.28, 2.93], [6.59, 6.7, 9.51], [4.57, 5.41, 3.81]], "N": [[0.78, 9.82, 3.84], [0.9, 3.87, 2.89], [3.01, 0.8, 6.0], [5.55, 3.48, 0.0]], "O": [[9.66, 8.51, 6.18], [5.33, 1.58, 2.36], [3.52, 9.8, 2.34], [5.73, 10.54, 7.29], [0.5, 0.44, 6.48], [8.49, 0.45, 5.86], [3.44, 5.23, 2.01], [8.04, 9.6, 7.82], [4.78, 6.45, 10.4], [5.58, 10.43, 4.85], [8.67, 3.68, 9.66], [0.61, 3.01, 0.3], [7.34, 5.71, 0.42], [9.75, 2.06, 3.98], [8.13, 10.42, 10.3], [6.92, 2.0, 8.57], [7.1, 8.47, 5.56], [2.01, 3.31, 6.38], [3.03, 2.49, 0.73], [1.12, 1.02, 2.12], [8.62, 3.34, 1.57], [4.34, 3.27, 4.48], [6.94, 2.27, 4.64], [5.24, 7.31, 3.81], [2.68, 8.81, 8.64], [6.49, 4.76, 8.4], [9.2, 0.08, 2.09], [6.65, 9.26, 1.99], [0.21, 5.77, 5.67], [4.21, 8.52, 6.27], [1.31, 7.0, 2.87], [10.14, 5.58, 0.9], [5.38, 5.66, 5.66], [8.89, 4.7, 4.01], [0.62, 4.47, 8.96], [9.05, 8.31, 0.49], [9.55, 1.29, 8.27], [8.87, 3.34, 6.52], [6.27, 8.68, 9.74], [1.28, 9.25, 0.7], [2.96, 4.63, 9.83], [4.52, 2.95, 7.47], [8.5, 7.26, 8.69], [8.15, 6.02, 6.29], [10.42, 9.46, 8.87], [2.68, 5.49, 4.61], [5.03, 0.5, 10.45], [1.7, 8.54, 5.9], [6.23, 7.16, 7.44], [1.83, 1.71, 8.83], [1.18, 7.06, 10.04], [9.53, 7.75, 3.07], [2.37, 6.2, 7.41], [6.01, 4.44, 2.84]], "Sr": [[10.33, 0.85, 10.48], [4.09, 8.69, 0.12], [7.55, 6.44, 2.75]]}}, "density": {"method": "The volume that VASP's r²SCAN+rVV10 gave after the learned potential's quench.", "known_error": "It was 4% from the measured density (root mean square) in 45 oxide glasses and dense films.", "g_per_cm3": 4.22}, "thermal_conductivity": {"method": "Calculated by the harmonic theory of Allen and Feldman, in r²SCAN+rVV10 without spin, by our plane-wave PAW DFT code. That relaxed the cell's atoms again at its volume, to 0.003 eV/Å, and found its force constants by perturbation theory, at 500 eV and Γ. They were interpolated to 4×4×4 wavevectors, with the long-ranged forces of the Born charges. A mode's diffusivity sums its couplings to the others by the heat flux, and we gave that sum's delta function a Gaussian's standard deviation of 1.4 meV, which is four spacings of the lower half of the modes. The modes have Bose–Einstein statistics, and the structure is frozen at every temperature. Anharmonicity, the long free paths of sound waves, any electrons' heat and a film's interfaces are left out.", "known_error": "It usually reads low, and it failed its check on films. For about 55 bulk oxide glasses at room temperature, it gave a median 0.8 of the measured value, and 0.65 to 1.1 for eight in ten. About a quarter of those were measured as diffusivities, which we multiplied by our own heat capacities. For 19 oxide and nitride films the median was 0.8 too, but that range was 0.5 to 1.6, and it predicted the changes between one laboratory's films no better than assuming none. In–Zn and In–Ga–Zn oxides read 0.45 to 0.75, and no oxide of Hf or Zr could be checked. Other temperatures are nearly unchecked, and the cold values can be much lower still, as Si₃N₄'s was at 100 K.", "at_300_k_w_per_m_k": 0.97, "along_x_y_and_z_at_300_k_w_per_m_k": [1.01, 0.942, 0.955], "by_temperature_w_per_m_k": {"100 K": 0.405, "150 K": 0.612, "200 K": 0.769, "250 K": 0.885, "300 K": 0.97, "400 K": 1.08, "500 K": 1.15, "600 K": 1.19}}, "dielectric_response": {"method": "Perturbation theory in r²SCAN+rVV10 by our DFT code, on a shifted 2×2×2 mesh, with the ions' part from the harmonic modes at Γ. One soft mode can dominate that part in a cell.", "known_error": "These weren't themselves checked against measurements. In 356 oxide cells both constants were a median 2% above those of a method in VASP, whose static constant erred by about 25% against measured oxides. That one was 1.6 to 1.8 times too high for five of nine films with much La or Zr, and only 0.4 to 0.6 of the four highest measured constants, those of Nb₂O₅, SrTa₂O₆, LaLuO₃ and a bismuth borate.", "electronic_dielectric_constant": 3.06, "static_dielectric_constant": 9.48, "mean_born_charges_e": {"Al": 2.71, "Hf": 4.44, "N": -2.12, "O": -1.98, "Sr": 2.47}}, "run_times": ["r²SCAN+rVV10 relaxation, perturbation theory with a field and Allen–Feldman sums in our DFT code (97 atoms): 444 s on 16 vCPUs (AMD EPYC)."]}